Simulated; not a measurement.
{"formula": "Rh5IrZn4", "space_group": "P4/mmm", "property": "electric field gradients and quadrupole couplings", "method": {"name": "r²SCAN", "program": "dft", "known_error": "These runs use's own PAW data, which differ from the ground state's."}, "notes": ["The gradients are for atoms at rest. Vzz is the tensor's principal value of largest size. A coupling is the size of eQVzz/h, for the isotope's tabulated quadrupole moment Q (Stone, IAEA, INDC(NDS)-0833, 2021). A site's number counts its element's sites in the structure's order.", "Spin–orbit coupling is left out, which can move the gradients at and beside Ir. In our tests it moved some heavy elements' by next to nothing, and Bi's in Bi₂Se₃ by over half."], "values": {"sites": {"Rh1": {"Vzz_1e21_V_per_m2": 3.15, "asymmetry": 0.0}, "Rh2": {"Vzz_1e21_V_per_m2": 3.63, "asymmetry": 0.0}, "Rh3": {"Vzz_1e21_V_per_m2": -0.98, "asymmetry": 0.0}, "Ir": {"Vzz_1e21_V_per_m2": -13.7, "asymmetry": 0.0, "Vzz_axis": "along c", "isotope": "191Ir", "quadrupole_coupling_size_MHz": 270, "highest_NQR_line_MHz": 135}, "Zn1": {"Vzz_1e21_V_per_m2": -0.21, "asymmetry": 0.0, "isotope": "67Zn", "quadrupole_coupling_size_MHz": 0.629, "highest_NQR_line_MHz": 0.189}, "Zn2": {"Vzz_1e21_V_per_m2": -0.3, "asymmetry": 0.0, "isotope": "67Zn", "quadrupole_coupling_size_MHz": 0.872, "highest_NQR_line_MHz": 0.262}}}, "structure": {"cell": {"a": 2.889, "c": 16.083}, "sites": [["Rh", "1a", 0, 0, 0], ["Rh", "2g", 0, 0, 0.1931], ["Rh", "2g", 0, 0, 0.3909], ["Ir", "1d", 0.5, 0.5, 0.5], ["Zn", "2h", 0.5, 0.5, 0.0966], ["Zn", "2h", 0.5, 0.5, 0.2895]], "relaxed_in": "r²SCAN", "starting_structure": "a calculated one from the Alexandria database"}, "ground_state": {"method": "r²SCAN", "program": "dft", "energy_above_hull_meV_per_atom": 53, "magnetic_order": "none"}, "notes_on_the_results": {"notes": ["By Löwdin's projections in the DFT code, Ir's d orbitals hold 7.83 electrons, and dxy + dx²−y² − (dxz + dyz)/2 − dz² is −0.17, with z along the axis of Vzz. These counts move charge from anions to cations, so they compare only between sites with like neighbours, and to about 0.03 electron. A positive imbalance makes Vzz more positive, but uneven p orbitals, which aren't counted, often outweigh it.", "The gradient at Ir is less sure than the known error says.", "At Rh1, Rh2, Rh3, Zn1 and Zn2, a coarser mesh of k-points may change the gradient by up to a quarter, or by 0.04 × 10²¹ V/m² where it is small."]}, "run_times": {"this_property": ["r²SCAN single point with electric field gradients (10 atoms, 3,136 k-points): 75 s on 4 vCPUs (Intel Xeon).", "r²SCAN single point with electric field gradients on a coarser k-mesh as a check (10 atoms, 1,452 k-points): 42 s on 4 vCPUs (Intel Xeon).", "r²SCAN single point (10 atoms, 676 k-points): 31 s on 4 vCPUs (AMD EPYC).", "Together these used 9.9 vCPU-minutes."]}}